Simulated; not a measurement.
{"title": "Diffusion of Sn through Pd₂Si, by Pd vacancies", "series": ["Guests in Pd₂Si, on the Pd site", "Sn in silicides, on a metal's site"], "method": "Plane-wave PAW DFT in our DFT code, in a neutral periodic cell of the ideal crystal, of fixed size, at 0 K, with no zero-point energy or spin–orbit coupling. The learned potential PET-OMat-S 1.0 proposed starting structures, and gives none of the values. r²SCAN relaxed them with quicker settings: a 2×2×2 k-mesh, a smearing of 0.2 eV, coarser grids, larger cores for a host's late metals, and plane waves that fade out around 390 eV. r²SCAN's energies are single points at those structures, on a 6×6×5 mesh (interpolated from a coarser one) with that cutoff at 390 eV and a search for lower electronic and magnetic states, and are extrapolated from a smearing of 0.1 eV to none. PBEsol, RPBE and optB86b-vdW gave single points on the coarse mesh, with spin only where r²SCAN has moments and with those structures stretched to each one's own lattice, and take r²SCAN's correction for the mesh.", "search": "The potential found 24 forms and tried 105 paths between them. r²SCAN then made 25 relaxations, screened the saddles that could matter by single points, and made 32 climbing-image elastic bands, from bent starts. No saddle's vibrations were calculated. The search allows one vacancy, within 5.1 Å of the guest, and at most one host atom on a wrong site, so it leaves out clusters of vacancies. This is diffusion through the perfect lattice, while in a real film grain boundaries are often much faster.", "definitions": "The migration barrier is the highest saddle of the lowest path found on which the guest can travel without end, over the defect's lowest form. The pair has to travel as a whole, so the vacancy must also get round the guest, or leave it and come back. A binding energy is positive where the two attract. The activation energies are the highest saddle over the lone guest on its site, with and without the cost of making the vacancy, and hold at low temperature while few guests are paired. But where a vacancy costs less than the binding energy, most guests on these sites are paired in equilibrium, so the one with equilibrium vacancies counts from the pair, and equals the migration barrier. Clusters aren't allowed for. A guest that prefers another sort of site has to pay that difference too. A removed host atom goes to a reservoir at either of two limits. Each is where the host meets that pure element (face-centred cubic Pd; diamond-cubic Si) or, if that comes first, where the other element's vacancies cost nothing. Each method has its own limits, which are named as in r²SCAN. These are outer bounds, which ignore antisites, the host's other compounds and any that the guest would form. A relaxation volume is by how much the defect would swell the crystal at a fixed shape (which the bulk modulus also assumes), and directions are on the conventional cell's three axes.", "known_errors": "Against measurements, the main method's activation energies with equilibrium vacancies, taken at a pure element's chemical potential or midway between the two and not at these records' narrower limits, were 51% off on average (2.25 eV, and at worst 101% too high, for Mo in MoSi₂) for 10 cases in TiC, ZrC, NbC, NiAl, MoSi₂, TiSi₂, CoSi₂ and TiN, and 9 were too high. That misses our mark for the values. The other functionals erred alike. The cell's size and the search's limits explain a part. The rest, which wasn't tested, is probably that real samples are off stoichiometry, and diffuse by clusters of defects or along boundaries. So diffusion in a real film may be many decades faster. The barrier wasn't checked apart from the other terms. In tests, a final mesh 1.6 times as dense moved 9 barriers by 0.01 eV on average (0.4% of their size, and 0.03 eV at most), and 21 vacancies' formation energies by 0.03 eV on average (1.4% of their size, and 0.13 eV at most). Cells of twice the size moved 14 barriers by 0.09 eV on average (3.0% of their size, and 0.39 eV at most), and 12 vacancies' formation energies by 0.07 eV on average (2.3% of their size, and 0.29 eV at most). VASP in our DFT code's place moved 7 barriers by 0.01 eV on average (0.3% of their size, and 0.02 eV at most), and 4 vacancies' formation energies by 0.01 eV on average (0.3% of their size, and 0.02 eV at most). The search can miss a lower path or form. Of 53 routes that a test searched again, twice as hard and with other potentials, 4 ended with a saddle or a resting form over 0.1 eV lower, and 2 with one that much higher, by up to 23% of the barrier. Binding energies are less sure in proportion. The denser mesh moved 7 of them by 0.03 eV on average (9% of their size, and 0.06 eV at most), and the larger cells moved 10 by 0.04 eV (10%, and 0.14 eV at most).", "doubts": ["Some of these results are doubtful; see the notes after them."], "host": {"name": "Pd₂Si", "structure": "Fe₂P type", "space_group": "P-62m (189)", "r²SCAN lattice constants, Å": [6.468, 6.468, 3.505], "r²SCAN bulk modulus, GPa": 194, "supercell": "108 sites, at least 11.2 Å from their images", "formation energy, eV per atom": {"r²SCAN": -0.69, "PBEsol": -0.76, "RPBE": -0.66, "optB86b-vdW": -0.67}, "r²SCAN mean Bader charges, e": {"Pd": -0.39, "Si": 0.78}, "r²SCAN chemical potentials, in eV from the pure elements'": {"Pd-rich": {"Pd": 0.0, "Si": -2.08}, "Si-rich": {"Pd": -1.04, "Si": 0.0}}}, "values": {"migration barrier, eV": {"r²SCAN": 1.33, "PBEsol": 1.51, "RPBE": 1.19, "optB86b-vdW": 1.36}, "vacancy's formation energy, eV": {"against pure Pd": {"r²SCAN": 1.58, "PBEsol": 1.71, "RPBE": 1.44, "optB86b-vdW": 1.64}, "Pd-rich": {"r²SCAN": 1.58, "PBEsol": 1.71, "RPBE": 1.44, "optB86b-vdW": 1.64}, "Si-rich": {"r²SCAN": 0.54, "PBEsol": 0.57, "RPBE": 0.45}}, "activation energy with equilibrium vacancies, eV": {"Pd-rich": {"r²SCAN": 2.56, "PBEsol": 2.84, "RPBE": 2.33, "optB86b-vdW": 2.63}, "Si-rich": {"r²SCAN": 1.53, "PBEsol": 1.7, "RPBE": 1.34, "optB86b-vdW": 1.62}}, "binding energy of the lowest pair, eV": {"r²SCAN": 0.34, "PBEsol": 0.38, "RPBE": 0.3, "optB86b-vdW": 0.36}, "activation energy at a fixed concentration of vacancies, eV": {"r²SCAN": 0.99, "PBEsol": 1.13, "RPBE": 0.89, "optB86b-vdW": 0.99}, "the path's highest hop that moves the guest": {"in which": "the guest moves 1.46 Å", "its top over the lowest pair, eV": {"r²SCAN": 0.59, "PBEsol": 0.43, "RPBE": 0.5, "optB86b-vdW": 0.41}}, "directions": "That barrier is for travel within the (0 0 1) plane or any equivalent. A vacancy that goes further than 5.1 Å from the guest wasn't tried, and might open more directions at that barrier."}, "rates": {"about": "Each is log₁₀ of a rate in s⁻¹, as ν exp(−E/kT) with that functional's energy. ν is 2.5 THz, the frequency in a sine-shaped well of the limiting hop's r²SCAN height, length and mass. That leaves out the entropy and the number of equivalent hops, which can add two or more decades, and an error of 0.1 eV is 0.75 decades at 400 °C.", "one pair's passages over the highest saddle": {"100 °C": {"r²SCAN": -5.6, "PBEsol": -8.0, "RPBE": -3.7, "optB86b-vdW": -5.9}, "400 °C": {"r²SCAN": 2.4, "PBEsol": 1.1, "RPBE": 3.5, "optB86b-vdW": 2.2}, "800 °C": {"r²SCAN": 6.1, "PBEsol": 5.3, "RPBE": 6.8, "optB86b-vdW": 6.0}}}, "the lowest form, in r²SCAN": {"form": "The guest lies off the sites, 1.77 Å from the nearest. Empty or shared sites: Si (1.8 Å from the guest), Si (1.8 Å from the guest), Pd (1.8 Å from the guest), Pd (1.9 Å from the guest). An atom of Si (2.8 Å from the guest) lies off the sites, 2.35 Å from an atom of Pd. An atom of Si (2.8 Å from the guest) lies off the sites, 2.35 Å from an atom of Pd.", "guest's nearest atoms' distances, Å": {"Pd": [2.63, 2.71, 2.71, 2.92, 2.93, 2.93, 2.93], "Si": [2.85, 2.85]}, "guest's Bader charge, e": 0.62, "guest's Bader volume, Å³": 19.7, "guest's moment, μB": 0.0, "relaxation volume, Å³": 9.0, "atoms around the guest (x y z from it, Å)": "Pd 2.58 0.51 0.00; Pd -2.04 -0.40 1.74; Pd -2.04 -0.40 -1.74; Si 0.23 -0.02 -2.84; Si 0.23 -0.02 2.84; Pd 1.01 2.10 -1.76; Pd 1.01 2.10 1.76; Pd 1.65 -1.74 -1.70; Pd 1.65 -1.74 1.70"}, "the highest saddle, in r²SCAN": {"on a hop in which": "an atom of Pd moves 3.08 Å", "guest's nearest atoms' distances, Å": {"Pd": [2.68, 2.73, 2.78, 2.78, 2.84, 2.85, 3.31, 3.31], "Si": [2.79, 2.79, 3.35, 3.42]}, "guest's Bader charge, e": 0.63, "guest's Bader volume, Å³": 18.8, "guest's moment, μB": 0.0, "relaxation volume, Å³": 13.9, "atoms around the guest (x y z from it, Å)": "Pd 2.68 0.13 0.00; Pd -2.53 1.01 0.00; Pd -1.84 -0.79 -1.92; Pd -1.84 -0.79 1.92; Si 0.51 -0.44 2.70; Si 0.51 -0.45 -2.70; Pd 1.28 1.81 -1.78; Pd 1.28 1.81 1.78; Pd 1.89 -2.14 -1.67; Pd 1.89 -2.14 1.67; Si 0.47 3.31 0.00; Si -2.73 -2.06 0.00"}, "path": {"about": "Energies here are r²SCAN's with the quicker settings, over form A, which is the lowest with the final ones. These hops can be repeated without end, and each round advances the guest by 3.23 Å along [0 1 0] on average.", "forms": {"A": {"energy, eV": 0.0, "form": "The guest lies off the sites, 1.77 Å from the nearest. Empty or shared sites: Si (1.8 Å from the guest), Si (1.8 Å from the guest), Pd (1.8 Å from the guest), Pd (1.9 Å from the guest). An atom of Si (2.8 Å from the guest) lies off the sites, 2.35 Å from an atom of Pd. An atom of Si (2.8 Å from the guest) lies off the sites, 2.35 Å from an atom of Pd."}, "B": {"energy, eV": 0.39, "form": "The guest lies off the sites, 1.48 Å from the nearest. Empty or shared sites: Pd (1.5 Å from the guest), Si (1.8 Å from the guest), Si (1.8 Å from the guest), Pd (4.4 Å from the guest). An atom of Si (2.9 Å from the guest) lies off the sites, 2.36 Å from an atom of Pd. An atom of Si (2.9 Å from the guest) lies off the sites, 2.36 Å from an atom of Pd."}, "C": {"energy, eV": 0.38, "form": "The guest lies off the sites, 1.45 Å from the nearest. Empty or shared sites: Pd (1.4 Å from the guest), Si (1.8 Å from the guest), Si (1.8 Å from the guest), Pd (5.2 Å from the guest). An atom of Si (2.9 Å from the guest) lies off the sites, 2.35 Å from an atom of Pd. An atom of Si (2.9 Å from the guest) lies off the sites, 2.36 Å from an atom of Pd."}, "D": {"energy, eV": 0.57, "form": "The guest is on a site of Pd, 0.05 Å from its centre. Empty site: Pd (4.6 Å from the guest)."}}, "hops": [{"from": "A", "to": "B", "in which": "an atom of Pd moves 3.08 Å", "top, eV": 1.29}, {"from": "B", "to": "C", "in which": "an atom of Pd moves 2.6 Å", "top, eV": 1.3}, {"from": "C", "to": "D", "in which": "the guest moves 1.46 Å", "top, eV": 0.58}, {"from": "D", "to": "C", "in which": "the guest moves 1.46 Å", "top, eV": 0.58}, {"from": "C", "to": "B", "in which": "an atom of Pd moves 2.6 Å", "top, eV": 1.3}, {"from": "B", "to": "A", "in which": "an atom of Pd moves 3.08 Å", "top, eV": 1.29}, {"from": "A", "to": "A", "in which": "an atom of Pd moves 4.16 Å", "top, eV": 1.25}]}, "notes_on_the_results": {"doubts": ["A host atom's hop limits the path, and atoms can take wrong sites well under its top. Cycles with two host atoms on wrong sites weren't tried, so the barrier is an upper bound.", "The host's atoms are arranged otherwise in the lowest pair than round the lone vacancy. The other methods take r²SCAN's choice for each, which may itself make their binding energies differ."]}, "run_times": ["r²SCAN relaxation of the perfect supercell, in our DFT code (108 atoms): 83 s on 16 vCPUs (AMD EPYC).", "r²SCAN single points at the full cutoff, on the fine mesh with a search for lower electronic states, and on the coarse mesh, in our DFT code, 10 runs (107 to 108 atoms): 27 to 37 s each on one H100.", "single points in PBEsol, RPBE, optB86b-vdW, in our DFT code, 4 runs (107 to 108 atoms): 10 to 33 s each on one H100.", "relaxations of a reference crystal or molecule in each functional, in our DFT code, 8 runs (1 to 9 atoms): 5 to 49 s each on 8 vCPUs (AMD EPYC, Intel Xeon).", "a search for forms and paths with the learned potential PET-OMat-S 1.0, which only proposes structures (107 atoms): 1,244 s on 8 vCPUs (AMD EPYC).", "a stretch of the search for the lowest path, which is many r²SCAN relaxations and elastic bands, in our DFT code (107 atoms): 776 s on one H100.", "a search for single sites' forms with the learned potential PET-OMat-S 1.0, which only proposes structures, 2 runs (107 to 108 atoms): 145 to 696 s each on 4 vCPUs (AMD EPYC, Intel Xeon).", "r²SCAN relaxations of one site, in our DFT code, 2 runs (107 to 108 atoms): 471 to 579 s each on 8 vCPUs (AMD EPYC 9755, Intel Xeon)."]}